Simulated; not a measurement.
{"formula": "Ta3N5", "space_group": "Cmcm", "property": "a dopant's or impurity's charge states, levels and formation energy", "of": {"defect": "Bi on Ta's site", "site": ["Ta", "4c", 0, 0.1966, 0.25]}, "series": ["Guests on Ta's site in Ta3N5 (Cmcm)", "Bi on Ta's site in different crystals"], "results": {"r²SCAN": {"method": {"name": "r²SCAN supercell at one k-point, searched from several starting structures in PBEsol, corrected for its size, and set against HSE06's band edges, with the energies of the states that are stable or nearly so from a larger supercell of 160 atoms", "program": "VASP 6.6.1 for the supercells and the alignment of the band edges, and our DFT code for the host's permittivities, gap in HSE06 and competing phases, with our own scripts for the search, the relaxations and the size correction", "known_error": "As it's run here, against 16 measured levels of s and p elements on a site (12 in Si or Ge), this method was 0.09 eV off on average, or 7% of the gap (34% at worst), where guessing mid-gap is 31% off. That passed our mark. It gave no value for 2 more. The tests of the method as it's run here weren't blind: the calculation, and our rules for which values count, were refined after results on those cases had been seen, though nothing was fitted to them. Formation energies were checked only for 8 interstitial 3d metals in Si, and were 0.43 eV (16%) from measured ones on average, and mostly too low.", "formation_energies": "They are VASP's, all lowered by 0.06 eV, which is our DFT code's difference from it on single points at a charge of 0, each with its own elements. That is because VASP's PAW files here are lighter. At a charge of +4 the shifted energy still lies about 0.18 eV above our DFT code's."}, "values": {"host_band_gap_in_HSE06_eV": 2.27, "stable_charges": [4, 0, -2], "further_charges_may_be_stable": true, "transition_levels": [{"charges": "+4/0", "above_valence_band_eV": 0.48, "below_conduction_band_eV": 1.79}, {"charges": "0/-2", "above_valence_band_eV": 1.33, "below_conduction_band_eV": 0.94}], "formation_energy_with_fermi_level_at_valence_band_top_eV": {"+4": 3.88, "+3": 5.0, "0": 5.81, "-1": 7.22, "-2": 8.47}, "formation_energy_with_fermi_level_in_mid_gap_eV": 5.81, "growth_for_these_energies": {"chemical_potentials_from_elements_at_0_K_eV": {"Bi": 0.0, "Ta": -1.74}, "in_equilibrium_with": ["elemental Bi", "solid Ta₃N₄ (structure from our own calculations)"]}, "capture_of_a_carrier": {"charge_before": -2, "captures": "hole", "zero_phonon_line_eV": 1.25, "relaxation_energy_eV": 0.35, "mean_phonon_energy_meV": 72, "huang_rhys_factor": 4.8, "classical_barrier_to_nonradiative_capture_eV": 0.59, "emission_peak_if_radiative_eV": 0.9, "emission_width_at_300_K_eV": 0.4}}, "bader_charges": {"method": "Bader's partition of r²SCAN's density in our DFT code, on VASP's structures and spins, in units of e. They are usually much smaller than formal charges.", "by_the_cell's_charge": {"+4": {"guest": 1.69, "atom_that_it_replaces": 2.73, "nearest_neighbours": [{"element": "N", "count": 5, "mean_charge": -1.29, "in_the_perfect_crystal": -1.62}]}, "0": {"guest": 2.29, "atom_that_it_replaces": 2.73, "nearest_neighbours": [{"element": "N", "count": 6, "mean_charge": -1.56, "in_the_perfect_crystal": -1.63}]}, "−2": {"guest": 1.86, "atom_that_it_replaces": 2.73, "nearest_neighbours": [{"element": "N", "count": 6, "mean_charge": -1.59, "in_the_perfect_crystal": -1.63}]}}}, "second_code": {"method": "Our DFT code repeated the stable states in r²SCAN as single points on VASP's structures and spins, with its own PAW files and its own energies of the elements. It then searched each for a lower electronic state, with the spin free and the atoms held. The structures, the band edges, any change in a larger supercell and any hydrogen-like estimate are taken from the first calculation, so those aren't checked.", "levels_above_valence_band": {"(+4/0)": {"VASP_eV": 0.48, "dft_eV": 0.53, "difference_as_percent_of_the_gap": 2.0}, "(0/−2)": {"VASP_eV": 1.33, "dft_eV": 1.35, "difference_as_percent_of_the_gap": 1.0}}, "formation_energy_from_the_elements_in_mid_gap": {"VASP_eV": 7.61, "dft_eV": 7.55, "difference_as_percent": -0.8}, "search_by_charge": {"+4": "It found no state more than 0.05 eV lower.", "0": "It found no state more than 0.05 eV lower.", "−2": "It found no state more than 0.05 eV lower."}}, "g0w0": {"method": "Our DFT code ran G₀W₀ from r²SCAN, without spin–orbit coupling, on the host's own cell, with a k-mesh of 4×4×2, and on the defect's closed shells, with the supercell's 80 sites and one k-point. A closed shell's quasiparticle gives the level with the atoms held, and our own code corrects that for the cell's size, taking its charge as a point. VASP's energy of the relaxation that follows is added where an electron leaves, and subtracted where one arrives. A level that takes several electrons at once is the mean of its steps. These levels weren't converged in the cell's size or checked against measurements, and a d or f level can depend strongly on the functional from which G₀W₀ starts.", "host's_gap_eV": 2.08, "levels": {"(0/−2)": {"r²SCAN's_level_as_percent_of_HSE06's_gap": 59, "G₀W₀'s_level_above_its_valence_band_eV": 1.17, "as_percent_of_its_gap": 56, "steps": [{"from_charge": 0, "to_charge": -1, "G₀W₀'s_level_with_the_atoms_held_eV": 1.68, "r²SCAN's_relaxation_energy_eV": 0.41, "change_in_a_larger_supercell_eV": 0.01}, {"from_charge": -2, "to_charge": -1, "G₀W₀'s_level_with_the_atoms_held_eV": 0.7, "r²SCAN's_relaxation_energy_eV": 0.35, "change_in_a_larger_supercell_eV": 0.01}]}}}}, "HSE06": {"method": {"name": "HSE06 supercell at one k-point, with the atoms relaxed from where r²SCAN left them after a search in PBEsol, and corrected for its size, with r²SCAN's changes of energy in a larger supercell of 160 atoms", "program": "Our DFT code, after the semilocal runs in VASP 6.6.1, with our own scripts for the search, the relaxations and the size correction", "known_error": "As it's run here, against 18 measured levels of s and p elements on a site (13 in Si or Ge), this method was 0.08 eV off on average, or 9% of the gap (36% at worst), and mostly too high, where guessing mid-gap is 32% off. That passed our mark. The tests of the method as it's run here weren't blind: the calculation, and our rules for which values count, were refined after results on those cases had been seen, though nothing was fitted to them."}, "values": {"host_band_gap_eV": 2.27, "stable_charges": [4, 0, -2], "transition_levels": [{"charges": "+4/0", "above_valence_band_eV": 0.6, "below_conduction_band_eV": 1.67}, {"charges": "0/-2", "above_valence_band_eV": 1.38, "below_conduction_band_eV": 0.89}]}}, "DD-RSH-CAM": {"method": {"name": "DD-RSH-CAM supercell at one k-point, with the atoms relaxed from where r²SCAN left them after a search in PBEsol, and corrected for its size, with r²SCAN's changes of energy in a larger supercell of 160 atoms", "program": "Our DFT code, after the semilocal runs in VASP 6.6.1, with our own scripts for the search, the relaxations and the size correction", "known_error": "As it's run here, against 16 measured levels of s and p elements on a site (13 in Si or Ge), this method was 0.10 eV off on average, or 10% of the gap (42% at worst), and mostly too high, where guessing mid-gap is 31% off. That passed our mark. It gave no value for 2 more. The tests of the method as it's run here weren't blind: the calculation, and our rules for which values count, were refined after results on those cases had been seen, though nothing was fitted to them."}, "values": {"host_band_gap_eV": 2.31, "stable_charges": [4, 0, -2], "transition_levels": [{"charges": "+4/0", "above_valence_band_eV": 0.71, "below_conduction_band_eV": 1.6}, {"charges": "0/-2", "above_valence_band_eV": 1.45, "below_conduction_band_eV": 0.86}]}}}, "agreement": "The functionals r²SCAN, HSE06 and DD-RSH-CAM agree that this defect can turn positive (a donor level) or negative (an acceptor level), and that it is stable at a charge of +4, 0 and −2. A level counts here however deep it is, and needn't dope the crystal. Further charges may be stable in r²SCAN. Of the levels that can be compared, (+4/0) differs most: r²SCAN, HSE06 and DD-RSH-CAM put it 21%, 26% and 31% of the way up their gaps, and differ by 10% of the gap. These results aren't independent: the hybrids start from r²SCAN's structures and spins, or from each other's, and try no other charge, and r²SCAN takes HSE06's band edges.", "formation_energy_from_the_elements_in_mid_gap": {"about": "The guest comes from its element at 0 K, and any atom that it replaces returns to its own, so no compound limits their chemical potentials. The Fermi level is in the middle of HSE06's gap, and each method has its own lowest charge there. The elements have r²SCAN's structures and magnetic orders in each method, but for weak moments and moves worth under 0.05 eV, and any change that r²SCAN found in a larger supercell is added in each. Unless it's noted otherwise, the r²SCAN and rev-vdW-DF2 values are VASP's, shifted by our DFT code's difference from it on single points in r²SCAN. The HSE06 value comes from the same code and supercells as its levels, with no dispersion forces. The rev-vdW-DF2 value comes from single points in VASP on r²SCAN's structures and spins, at each charge within 0.5 eV of the lowest in r²SCAN. HSE06's and rev-vdW-DF2's formation energies haven't been checked against measurements. HSE06's value rests on elemental Ta, and a hybrid is poorly suited to a metal with partly filled d bands.", "r²SCAN": {"program": "VASP, shifted towards our DFT code", "charge": 0, "energy_eV": 7.55}, "HSE06": {"program": "our DFT code", "charge": 0, "energy_eV": 7.65, "by_charge_with_fermi_level_at_valence_band_top_eV": {"+4": 5.24, "0": 7.65, "−2": 10.41}}, "rev-vdW-DF2": {"program": "VASP, shifted towards our DFT code", "charge": 0, "energy_eV": 7.24}, "agreement": {"on_the_sign": "they agree", "spread_eV": 0.41, "spread_as_percent_of_the_mean_size": 5}}, "explaining_quantities": {"about": "These are for the first supercell, and the charges that came out stable, except those whose energy is only an estimate. Each functional relaxes from the last one's structure, and stops once it's predicted to gain under 8 meV more (16 in r²SCAN, after its first step), so distances may be a few hundredths of an Å off its own minimum, or still the last one's. One k-point can split bonds that should be equal, by as much as 6% for a soft centre in a narrow gap, and so a splitting of that size doesn't show a real distortion. A guest's move off its site may be false too. Orbitals are Kohn–Sham ones at the supercell's one k-point, which misses the band edges, and count from that functional's own valence-band top with no correction for the cell's charge, so they aren't transition levels. The nearest atoms needn't all be bonded.", "host_band_edges_on_r²SCAN's_structure_with_the_mean_potentials_aligned": {"r²SCAN": {"valence_band_top_eV": 0.0, "conduction_band_bottom_eV": 1.58}, "HSE06": {"valence_band_top_eV": -0.42, "conduction_band_bottom_eV": 1.85}}, "host_static_permittivity_in_r²SCAN_principal_values": [33.6, 38.1, 57.0], "r²SCAN": {"moments_and_shares": "within VASP's atomic spheres", "nearest_atoms_of_the_replaced_atom_Å": {"N": [2.04, 2.05, 2.05, 2.06, 2.14, 2.14]}, "by_charge": {"+4": {"nearest_atoms_Å": {"N": [2.14, 2.19, 2.34, 2.37, 2.56, 2.84]}, "guest_off_its_site_Å": 0.82, "largest_move_of_a_host_atom_Å": 1.93, "the_cell's_moment_μB": 0, "highest_filled_orbital": {"eV": -0.25, "percent_on_the_guest": 4}, "lowest_empty_orbital": {"eV": 1.53, "percent_on_the_guest": 7}}, "0": {"nearest_atoms_Å": {"N": [2.1, 2.11, 2.18, 2.18, 2.25, 2.26]}, "guest_off_its_site_Å": 0.08, "largest_move_of_a_host_atom_Å": 0.13, "the_cell's_moment_μB": 0, "highest_filled_orbital": {"eV": -0.23, "percent_on_the_guest": 0}, "lowest_empty_orbital": {"eV": 1.16, "percent_on_the_guest": 19}}, "-2": {"no_atom_moved_in_this_functional": true, "nearest_atoms_Å": {"N": [2.18, 2.18, 2.31, 2.32, 2.39, 2.4]}, "guest_off_its_site_Å": 0.08, "largest_move_of_a_host_atom_Å": 0.27, "the_cell's_moment_μB": 0, "highest_filled_orbital": {"eV": 0.55, "percent_on_the_guest": 19}, "lowest_empty_orbital": {"eV": 2.11, "percent_on_the_guest": 0}}}}, "HSE06": {"moments_and_shares": "Hirshfeld's and Voronoi's, in our DFT code", "nearest_atoms_of_the_replaced_atom_Å": {"N": [2.04, 2.05, 2.05, 2.06, 2.14, 2.14]}, "by_charge": {"+4": {"nearest_atoms_Å": {"N": [2.12, 2.21, 2.28, 2.37, 2.59, 2.82]}, "guest_off_its_site_Å": 0.71, "largest_move_of_a_host_atom_Å": 1.94, "the_cell's_moment_μB": 0, "highest_filled_orbital": {"eV": -0.18, "percent_on_the_guest": 10}, "lowest_empty_orbital": {"eV": 2.36, "percent_on_the_guest": 7}}, "0": {"nearest_atoms_Å": {"N": [2.09, 2.09, 2.17, 2.17, 2.24, 2.25]}, "guest_off_its_site_Å": 0.09, "largest_move_of_a_host_atom_Å": 0.13, "the_cell's_moment_μB": 0, "highest_filled_orbital": {"eV": -0.25, "percent_on_the_guest": 0}, "lowest_empty_orbital": {"eV": 1.95, "percent_on_the_guest": 15}}, "-2": {"nearest_atoms_Å": {"N": [2.17, 2.17, 2.32, 2.32, 2.39, 2.39]}, "guest_off_its_site_Å": 0.09, "largest_move_of_a_host_atom_Å": 0.27, "the_cell's_moment_μB": 0, "highest_filled_orbital": {"eV": 0.74, "percent_on_the_guest": 16}, "lowest_empty_orbital": {"eV": 2.83, "percent_on_the_guest": 0}}}}, "DD-RSH-CAM": {"moments_and_shares": "Hirshfeld's and Voronoi's, in our DFT code", "nearest_atoms_of_the_replaced_atom_Å": {"N": [2.04, 2.05, 2.05, 2.06, 2.14, 2.14]}, "by_charge": {"+4": {"nearest_atoms_Å": {"N": [2.12, 2.2, 2.28, 2.38, 2.6, 2.83]}, "guest_off_its_site_Å": 0.71, "largest_move_of_a_host_atom_Å": 1.95, "the_cell's_moment_μB": 0, "highest_filled_orbital": {"eV": -0.16, "percent_on_the_guest": 11}, "lowest_empty_orbital": {"eV": 2.48, "percent_on_the_guest": 7}}, "0": {"nearest_atoms_Å": {"N": [2.09, 2.09, 2.17, 2.18, 2.24, 2.24]}, "guest_off_its_site_Å": 0.09, "largest_move_of_a_host_atom_Å": 0.13, "the_cell's_moment_μB": 0, "highest_filled_orbital": {"eV": -0.26, "percent_on_the_guest": 0}, "lowest_empty_orbital": {"eV": 2.04, "percent_on_the_guest": 14}}, "-2": {"nearest_atoms_Å": {"N": [2.17, 2.17, 2.32, 2.32, 2.38, 2.39]}, "guest_off_its_site_Å": 0.09, "largest_move_of_a_host_atom_Å": 0.27, "the_cell's_moment_μB": 0, "highest_filled_orbital": {"eV": 0.77, "percent_on_the_guest": 16}, "lowest_empty_orbital": {"eV": 2.86, "percent_on_the_guest": 0}}}}}, "structure": {"host": {"relaxed_in": "r²SCAN", "relaxed_by": "our DFT code", "cell": {"a": 3.872, "b": 10.262, "c": 10.298}, "sites": [["Ta", "4c", 0, 0.1966, 0.25], ["Ta", "8f", 0, 0.1334, 0.56], ["N", "4c", 0, 0.763, 0.25], ["N", "8f", 0, 0.047, 0.1187], ["N", "8f", 0, 0.3079, 0.0741]], "starting_structure": "a measured one from the Crystallography Open Database"}, "defect_in_r²SCAN": {"supercell_vectors_Å": [[0.0, -10.262, 0.0], [0.0, 0.0, 10.298], [-9.681, -5.131, 0.0]], "the_16_nearest_atoms_from_the_guest_by_charge_Å": {"+4": [["N", 1.56, 1.47, 0.09], ["N", -0.77, -1.24, 1.64], ["N", -0.72, 1.5, 1.65], ["N", -0.72, 1.44, -1.74], ["N", -1.95, -1.45, -0.79], ["N", -2.71, -0.75, -0.37], ["Ta", 1.26, 2.22, -1.87], ["Ta", 1.23, 2.18, 2.04], ["Ta", 3.3, 0.46, 0.1], ["Ta", -0.7, -0.28, 3.31], ["Ta", -0.69, -0.02, -3.35], ["N", 1.25, 0.42, -3.24], ["N", 3.17, -1.08, -1.25], ["N", 3.14, -1.09, 1.43], ["N", 1.21, 0.42, 3.41], ["Ta", -0.67, -3.06, 2.15]], "0": [["N", 0.01, -1.5, -1.47], ["N", 0.01, -1.5, 1.47], ["N", 2.02, 0.82, 0.0], ["N", -2.02, 0.82, 0.0], ["N", 0.0, 1.26, 1.87], ["N", 0.01, 1.26, -1.87], ["Ta", -1.94, 1.83, -1.98], ["Ta", -1.94, 1.83, 1.98], ["Ta", 0.0, -0.59, 3.27], ["Ta", 0.0, -0.59, -3.27], ["Ta", 1.96, 1.83, 1.98], ["Ta", 1.96, 1.83, -1.98], ["N", -1.93, 0.03, -3.35], ["N", -1.93, 0.03, 3.36], ["N", 1.95, 0.03, -3.35], ["N", 1.95, 0.03, 3.36]], "-2": [["N", 0.0, -1.55, -1.54], ["N", 0.0, -1.55, 1.54], ["N", 2.09, 0.97, 0.0], ["N", -2.11, 0.97, 0.0], ["N", 0.0, 1.33, -1.99], ["N", 0.0, 1.33, 2.0], ["Ta", -1.93, 1.82, -1.96], ["Ta", -1.94, 1.83, 1.96], ["Ta", 1.94, 1.82, -1.96], ["Ta", 1.94, 1.82, 1.97], ["Ta", 0.0, -0.62, -3.27], ["Ta", 0.0, -0.62, 3.27], ["N", -1.93, 0.01, -3.36], ["N", 1.95, 0.01, -3.35], ["N", -1.93, 0.01, 3.36], ["N", 1.95, 0.01, 3.36]]}}}, "notes": {"on all the methods": ["Charges from +4 to −2 were calculated, in a supercell of 80 atoms whose images lie 10.3 Å apart. There, at one mean-value k-point, away from Γ, VASP relaxed 120 defect structures with PBEsol, and then, with r²SCAN, the best at each charge that the defect held. A relaxation stops, often at its first step in the second functional, once it is predicted to gain under 4 meV more in the first or 8 meV in the second (16 after its first step), and that gain is counted. One that runs out of steps may have up to 50 meV left. The size correction (after Kumagai and Oba) uses a static permittivity of 34 to 57 by axis. Of the structures in PBEsol, 24 began from random distortions on the reported site, at charges of +4, 0, −1 and −2, and eleven of these came to no usable end. Where PBEsol left other forms near the best there, the lowest few were relaxed in r²SCAN too. Last, four in PBEsol began from the best structure of a nearby charge. That stage found no clearly lower state that is counted. Each of two sites of Ta had its own search through the charges. The numbers here are for the site Ta1, on which the defect costs least in r²SCAN, to within 0.1 eV, in mid-gap.", "Spin–orbit coupling is left out, and could move a level in the 6p shell of Bi by half an eV or more, though hardly one in its 6s shell.", "The levels on the other site are only for information, and are from r²SCAN's energies in the first supercell, counted from HSE06's valence-band top. On Ta2 it costs 0.04 eV more in mid-gap, and has (+4/0) at 0.68 eV; (0/−2) at 1.43 eV.", "An electron that might trap itself beside it wasn't sought.", "This Bi has no valence electron left to give once the defect's charge is 0, so at +4 the further holes are on the host's atoms.", "Only the nearest neighbours are listed, so longer bonds may be left out.", "An element's sites are numbered in the order in which the structure lists them.", "Every value leaves out spin–orbit coupling, which in r²SCAN hardly changes the host's gap.", "The host was relaxed with its symmetry kept. On a coarser k-mesh that both codes took, VASP's gap with the supercell's PAW files differs from our DFT code's in HSE06 by −0.074 eV (−3.2%), and in DD-RSH-CAM by −0.147 eV (−6.4%). The conduction-band bottom is set by our DFT code's gap, so depths below it from VASP's cells would change by as much against VASP's own.", "DD-RSH-CAM's share of exact exchange comes from the electronic permittivity in r²SCAN, and wasn't made self-consistent. Fitted to the screening in the random-phase approximation on r²SCAN's bands, its inverse range is 1.43 Å⁻¹.", "The search can still miss a lower structure. In 91 settled defects of a random sample, twelve further random starting structures at each charge that they held lowered the least energy at some Fermi level by over 0.1 eV in 11, in r²SCAN's first supercell. The median of those falls was 0.4 eV (17% of the gap), and the largest 1.9 eV. Counting unstable charges too, 27 of 424 states fell by over 0.1 eV. This record's values include no such further random structures.", "To scale any error here, 0.1 eV is 4.4% of this crystal's gap in HSE06. The tests and other runs of ours that the methods' notes cite mostly used earlier builds of the programs."], "on r²SCAN": ["Aligned by the mean electrostatic potential, HSE06's valence-band top lies 0.42 eV below r²SCAN's, and its conduction-band bottom 0.26 eV above r²SCAN's, whose gap is 1.58 eV with the supercell's settings. Unless it is said below, a deep level stays put while those edges move, so its depth changes by that edge's shift.", "With r²SCAN, VASP also relaxed the states that are stable or nearly so in a larger supercell, of 160 atoms whose images lie 12.9 Å apart, and corrected them likewise. That changed their energies by +0.15 eV at +4, +0.14 eV at +3, +0.17 eV at +2, 0.00 eV at +1, −0.04 eV at 0, −0.02 eV at −1 and −0.02 eV at −2. The results include those changes, while the structures and the relaxation that follows a capture are the first cell's. Any other charge takes the change of the nearest one that was repeated. Counting from the valence-band top, the first cell alone gave (+4/0) at 0.53 eV; (0/−2) at 1.32 eV.", "The level (+4/0) takes more than one electron at once (negative U), and there the charge +3 lies 0.64 eV higher, +2 lies 1.42 eV higher and +1 lies 1.60 eV higher. The level (0/−2) takes more than one electron at once, but there the charge −1 lies 0.08 eV higher, so near that a negative U isn't shown.", "At a charge of 0, it has 6 N at 2.10 to 2.26 Å, where Ta had 6 N at 2.05 to 2.14 Å. At a charge of −2, it has 6 N at 2.18 to 2.40 Å, where Ta had 6 N at 2.05 to 2.14 Å. At a charge of +4, it has 5 N at 2.14 to 2.56 Å, where Ta had 6 N at 2.05 to 2.14 Å (of which 1 N is now 2.84 Å away), and lies 0.8 Å off the site, and one N atom has moved 1.9 Å off its site, and two N have formed a bond of 1.12 Å.", "By these energies the crystal can't form from N₂ at 1000 K and 1 bar (−1.03 eV for N), so the growth that needs the least of that gas is taken, whether or not it is the best.", "At a charge of −2 the defect can capture a hole from the valence-band top, which frees 1.25 eV. The atoms then move, by 1.3 amu^½ Å in mass-weighted distance, and give 0.35 eV to phonons, so the emission peaks at 0.90 eV. Of that relaxation, 0.12 eV is the correction for the cell's size, mostly for the ions' polarisation beyond it. The motion and its forces are only those within the cell. By the forces that set off that motion, the phonons' mean energy is 72 meV, and so the Huang–Rhys factor is 4.8. That makes the band 0.37 eV wide at half its height in the cold, and 0.40 eV at 300 K. The two states' parabolas cross 0.59 eV up, which is the classical barrier to capture without light. Any error in HSE06's gap passes into these energies. This capture is at the level (−1/−2), 1.25 eV above the valence-band top and 1.02 eV below the conduction-band bottom. That isn't among the levels above, since the state at a charge of −1 misses being stable by 0.08 eV where it comes nearest. In that state, with one unpaired electron and 31% of the atoms' spin on one Bi and two N, it has 6 N at 2.14 to 2.33 Å, where Ta had 6 N at 2.05 to 2.14 Å. Stiff modes rule the phonons' mean energy, so the Huang–Rhys factor is a lower bound. In our tests of an earlier version of this method in GaN, emission peaks were 0.15 to 0.9 eV too low, or 4 to 26% of its gap.", "With the Fermi level at the valence-band top, the formation energy is 6.27 eV at a charge of +2 and 6.93 eV at +1. By these runs those charges are never stable.", "The chemical potentials rest on energies at 0 K in r²SCAN, by our DFT code, of the elements, the host and any competing phases, each relaxed within its symmetry and searched for lower magnetic states in small cells. Those phases were picked from lists of known and predicted crystals by earlier calculations and learned potentials' estimates, so one may have been missed. Unmeasured cells that seem to be only the host with a little of the guest weren't counted.", "The potentials depend on a compound of which our lists have no measured structure. If it isn't really so stable, the defect would usually cost less."], "on HSE06": ["Our DFT code then relaxed the perfect cell and seven of the defect's structures in HSE06, on the same lattice. The perfect cell's atoms moved by up to 0.01 Å, which gained 0.03 eV, and the defect's structures were given the same moves beforehand. The valence-band top and the gap of 2.27 eV are HSE06's by our DFT code for the crystal's own cell, whose atoms were relaxed likewise, but on a k-mesh and with its symmetry kept. That hardly changed the gap.", "At each structure's end our DFT code searched for a lower electronic state, with the net spin free. The atoms were held in that search, so it can miss a state that is lower only once they have moved. For the states that count it found none more than 0.03 eV lower.", "With r²SCAN, VASP also relaxed the states that are stable or nearly so in a larger supercell, of 160 atoms whose images lie 12.9 Å apart, and corrected them likewise. That changed their energies by +0.15 eV at +4, +0.14 eV at +3, +0.17 eV at +2, 0.00 eV at +1, −0.04 eV at 0, −0.02 eV at −1 and −0.02 eV at −2. HSE06 wasn't run in that cell, and its energies at those charges are given the same changes. Any other charge takes the change of the nearest one that was repeated.", "As the Fermi level rises through the gap, the defect's charge goes from +4 to 0, then −2. (+4/0) lies 0.60 eV above the valence-band top and 1.67 eV below the conduction-band bottom. It takes more than one electron at once (negative U), and there the charge +3 lies 0.65 eV higher, +2 lies 1.50 eV higher and +1 lies 1.57 eV higher. (0/−2) lies 1.38 eV above the valence-band top and 0.89 eV below the conduction-band bottom. It takes more than one electron at once (negative U), and there the charge −1 lies 0.13 eV higher.", "Counting from the valence-band top, the study from r²SCAN's energies, in the same gap, has (+4/0) at 0.48 eV; (0/−2) at 1.33 eV.", "At a charge of 0, it has 6 N at 2.09 to 2.25 Å, where Ta had 6 N at 2.05 to 2.14 Å. At a charge of −2, it has 6 N at 2.17 to 2.39 Å, where Ta had 6 N at 2.05 to 2.14 Å. At a charge of +4, it has 5 N at 2.12 to 2.59 Å, where Ta had 6 N at 2.05 to 2.14 Å (of which 1 N is now 2.82 Å away), and lies 0.7 Å off the site, and one N atom has moved 1.9 Å off its site, and two N have formed a bond of 1.10 Å.", "The defect's own relaxation in HSE06 gained 0.09 eV at +4, 0.06 eV at +3, 0.05 eV at +2, 0.05 eV at +1, 0.01 eV at 0, 0.01 eV at −1 and 0.01 eV at −2.", "The following capture's numbers are only for information, and aren't settled, since one of its two states isn't counted as stable. At a charge of −2 the defect can capture a hole from the valence-band top, which frees 1.25 eV. The atoms then move, by 1.3 amu^½ Å in mass-weighted distance, and give 0.39 eV to phonons, so the emission peaks at 0.86 eV. Of that relaxation, 0.11 eV is the correction for the cell's size, mostly for the ions' polarisation beyond it. The motion and its forces are only those within the cell. By the forces that set off that motion, the phonons' mean energy is 74 meV, and so the Huang–Rhys factor is 5.2. That makes the band 0.40 eV wide at half its height in the cold, and 0.42 eV at 300 K. The two states' parabolas cross 0.47 eV up, which is the classical barrier to capture without light. Any error in HSE06's gap passes into these energies. This capture is at the level (−1/−2), 1.25 eV above the valence-band top and 1.02 eV below the conduction-band bottom. That isn't among the levels above, since the state at a charge of −1 misses being stable by 0.13 eV where it comes nearest. In that state, with one unpaired electron and 31% of the atoms' spin on one Bi and two N, it has 6 N at 2.13 to 2.32 Å, where Ta had 6 N at 2.05 to 2.14 Å."], "on DD-RSH-CAM": ["Our DFT code then relaxed the perfect cell and seven of the defect's structures in DD-RSH-CAM, on the same lattice. The perfect cell's atoms moved by up to 0.01 Å, which gained 0.04 eV, and the defect's structures were given the same moves beforehand. The valence-band top and the gap of 2.31 eV are DD-RSH-CAM's by our DFT code for the crystal's own cell, whose atoms were relaxed likewise, but on a k-mesh and with its symmetry kept. That widened the gap by 0.01 eV. DD-RSH-CAM's share of exact exchange falls from 100% at short range to 11% at long range, which is the inverse of the crystal's electronic permittivity, and is half way between at 0.3 Å. Where a band edge is made of d levels whose shell isn't full, DD-RSH-CAM's gap can be far too wide: by 1 to 3 eV in the monoxides from MnO to NiO (Liu et al., 2020, J. Phys.: Condens. Matter 32, 015502). In our tests it is 0.7 eV too wide in TiO₂, whose shell is empty, and in LiCoO₂, whose cobalt has no moment, it is 6.5 eV where HSE06 gives 4.2.", "At each structure's end our DFT code searched for a lower electronic state, with the net spin free. The atoms were held in that search, so it can miss a state that is lower only once they have moved. For the states that count it found none more than 0.03 eV lower.", "With r²SCAN, VASP also relaxed the states that are stable or nearly so in a larger supercell, of 160 atoms whose images lie 12.9 Å apart, and corrected them likewise. That changed their energies by +0.15 eV at +4, +0.14 eV at +3, +0.17 eV at +2, 0.00 eV at +1, −0.04 eV at 0, −0.02 eV at −1 and −0.02 eV at −2. DD-RSH-CAM wasn't run in that cell, and its energies at those charges are given the same changes. Any other charge takes the change of the nearest one that was repeated.", "As the Fermi level rises through the gap, the defect's charge goes from +4 to 0, then −2. (+4/0) lies 0.71 eV above the valence-band top and 1.60 eV below the conduction-band bottom. It takes more than one electron at once (negative U), and there the charge +3 lies 0.63 eV higher, +2 lies 1.40 eV higher and +1 lies 1.58 eV higher. (0/−2) lies 1.45 eV above the valence-band top and 0.86 eV below the conduction-band bottom. It takes more than one electron at once (negative U), and there the charge −1 lies 0.12 eV higher.", "Counting from the valence-band top, the study from r²SCAN's energies, in HSE06's gap of 2.3 eV, has (+4/0) at 0.48 eV; (0/−2) at 1.33 eV. That puts (+4/0) 1.79 eV and (0/−2) 0.94 eV below HSE06's conduction-band bottom.", "At a charge of 0, it has 6 N at 2.09 to 2.24 Å, where Ta had 6 N at 2.05 to 2.14 Å. At a charge of −2, it has 6 N at 2.17 to 2.39 Å, where Ta had 6 N at 2.05 to 2.14 Å. At a charge of +4, it has 4 N at 2.12 to 2.38 Å, where Ta had 6 N at 2.05 to 2.14 Å (of which 2 N are now 2.60 to 2.83 Å away), and lies 0.7 Å off the site, and 2 N atoms have moved 1.5 to 1.9 Å off their sites, and two N have formed a bond of 1.09 Å.", "The defect's own relaxation in DD-RSH-CAM gained 0.12 eV at +4, 0.09 eV at +3, 0.11 eV at +2, 0.06 eV at +1, 0.01 eV at 0, 0.01 eV at −1 and 0.01 eV at −2.", "The following capture's numbers are only for information, and aren't settled, since one of its two states isn't counted as stable. At a charge of −2 the defect can capture a hole from the valence-band top, which frees 1.32 eV. The atoms then move, by 1.3 amu^½ Å in mass-weighted distance, and give 0.37 eV to phonons, so the emission peaks at 0.95 eV. Of that relaxation, 0.11 eV is the correction for the cell's size, mostly for the ions' polarisation beyond it. The motion and its forces are only those within the cell. By the forces that set off that motion, the phonons' mean energy is 73 meV, and so the Huang–Rhys factor is 5.1. That makes the band 0.39 eV wide at half its height in the cold, and 0.41 eV at 300 K. The two states' parabolas cross 0.61 eV up, which is the classical barrier to capture without light. Any error in DD-RSH-CAM's gap passes into these energies. This capture is at the level (−1/−2), 1.32 eV above the valence-band top and 0.99 eV below the conduction-band bottom. That isn't among the levels above, since the state at a charge of −1 misses being stable by 0.12 eV where it comes nearest. In that state, with one unpaired electron and 31% of the atoms' spin on one Bi and two N, it has 6 N at 2.13 to 2.32 Å, where Ta had 6 N at 2.05 to 2.14 Å."]}, "run_times": ["HSE06 single point, with a search for lower states, in our DFT code, 2 runs (80 atoms): 618 to 852 s each on 8 vCPUs (AMD EPYC).", "HSE06 relaxation, with a search for lower states, in our DFT code, 8 runs (80 atoms): 414 to 3,171 s each on 8 vCPUs (AMD EPYC, Intel Xeon).", "HSE06 band edges of the host in our DFT code (16 atoms): 33 s on 16 vCPUs (AMD EPYC).", "HSE06 relaxation of the host's own cell in our DFT code (16 atoms): 104 s on 8 vCPUs (AMD EPYC).", "HSE06 band edges of the host in our DFT code (16 atoms): 78 s on 8 vCPUs (AMD EPYC).", "DD-RSH-CAM single point, with a search for lower states, in our DFT code, 2 runs (80 atoms): 937 to 2,500 s each on 8 vCPUs (AMD EPYC, Intel Xeon).", "DD-RSH-CAM relaxation, with a search for lower states, in our DFT code, 8 runs (80 atoms): 778 to 5,338 s each on 8 vCPUs (AMD EPYC, Intel Xeon).", "DD-RSH-CAM band edges of the host in our DFT code (16 atoms): 43 s on 16 vCPUs (AMD EPYC).", "DD-RSH-CAM relaxation of the host's own cell in our DFT code (16 atoms): 138 s on 8 vCPUs (AMD EPYC).", "DD-RSH-CAM band edges of the host in our DFT code (16 atoms): 245 s on 8 vCPUs (Intel Xeon).", "HSE06 single point of a reference in our DFT code, 2 runs (1 to 2 atoms): 34 to 55 s each on 8 vCPUs (AMD EPYC, Intel Xeon).", "r²SCAN single point, with a search for lower states, in our DFT code, 4 runs (80 atoms): 58 to 1,021 s each on 8 vCPUs (AMD EPYC, Intel Xeon).", "r²SCAN single point of a reference in our DFT code, 2 runs (1 to 2 atoms): 5 to 7 s each on 8 vCPUs (AMD EPYC).", "G₀W₀ of the host in our DFT code (16 atoms): 69 s on 16 vCPUs (Intel Xeon).", "G₀W₀ of a doped supercell in our DFT code, 2 runs (80 atoms): 101 to 102 s each on 16 vCPUs (AMD EPYC)."]}